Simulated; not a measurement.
{"formula": "BaAu4Sn12", "space_group": "Im-3", "property": "Mössbauer parameters", "of": {"nucleus": "197Au"}, "method": {"name": "r²SCAN", "program": "dft", "known_error": "Those of linear gold(I) were 11 to 38% too small, and those of square-planar gold(III) up to 1.9 mm/s off, most of all where the measured one is near zero."}, "notes": ["Spin–orbit coupling is left out, which can move the gradients at and beside Au and Sn. In our tests it moved some heavy elements' by next to nothing, and Bi's in Bi₂Se₃ by over half.", "The line was fitted to shifts from −1.47 to +2.45 mm/s, so one outside that range may be further off."], "values": {"sites": {"Au": {"isomer_shift_mm_per_s": null, "quadrupole_splitting_mm_per_s": 0.81, "Vzz_1e21_V_per_m2": 7.6, "asymmetry": 0, "Vzz_axis": "along ⟨111⟩"}}}, "structure": {"cell": {"a": 9.666}, "sites": [["Ba", "2a", 0, 0, 0], ["Au", "8c", 0.25, 0.25, 0.25], ["Sn", "24g", 0, 0.1553, 0.3512]], "relaxed_in": "r²SCAN", "starting_structure": "a calculated one from the Open Quantum Materials Database"}, "ground_state": {"method": "r²SCAN", "program": "dft", "energy_above_hull_meV_per_atom": 0, "magnetic_order": "none"}, "notes_on_the_results": {"notes": ["The parameters are for atoms at rest. Velocities are for the γ ray of 77.3 keV. The splitting has the sign of eQVzz, for the ground level's tabulated quadrupole moment Q of +547 mb (Stone, IAEA, INDC(NDS)-0833, 2021).", "At Au the isomer shift comes out as +3.37 mm/s.", "By Löwdin's projections in the DFT code, Au's d orbitals hold 9.54 electrons, and dxy + dx²−y² − (dxz + dyz)/2 − dz² is −0.04, with z along the axis of Vzz. These counts move charge from anions to cations, so they compare only between sites with like neighbours, and to about 0.03 electron. A positive imbalance makes Vzz more positive, but uneven p orbitals, which aren't counted, often outweigh it.", "The isomer shift is against a source in Pt, from the density at the nucleus by a straight line that is fitted to the measured shifts of 12 sites. It misses those by nearly a fifth of their range, so the shift isn't given as a value."]}, "run_times": {"this_property": ["r²SCAN single point with electric field gradients (17 atoms, 8×8×8 k-mesh): 81 s on 4 vCPUs (Intel Xeon).", "r²SCAN single point with electric field gradients on a coarser k-mesh as a check (17 atoms, 6×6×6 k-mesh): 60 s on 4 vCPUs (Intel Xeon).", "r²SCAN single point (17 atoms, 6×6×6 k-mesh): 30 s on 4 vCPUs (AMD EPYC).", "Together these used 11 vCPU-minutes."]}}